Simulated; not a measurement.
{"formula": "CoMnAlO4", "space_group": "P4_122", "property": "Bader charges", "method": {"name": "r²SCAN+U (U = 2.3 eV on Co and 1.7 eV on Mn), with Bader's analysis of the density", "program": "our DFT code", "known_error": "In our tests on over 100 crystals, our DFT code's and VASP's mean charges of an element differed by 0.01 e in the median, and by about 0.3 e at most, in perchlorates, where our DFT code's match a calculation with all the electrons."}, "notes": ["Sites are numbered by element in the order of the structure's list, and are given only where an element's atoms differ by 0.05 e or more.", "A Bader charge is not an oxidation state: in a salt it's usually smaller, and in an alloy it also counts how the atoms share the space.", "Our own script averages the atoms' charges, and gives any maximum of the density on a bond between two like atoms of a non-metal or metalloid to those atoms.", "The remaining notes are on the crystal's structure and ground state.", "In our tests on oxides, the gap in r²SCAN with a U missed measured ones by 0.5 eV on average, and was about as often too wide as too narrow.", "r²SCAN+U can choose the wrong magnetic order, or give one to a crystal that really has none."], "values": {"mean_charges_e": {"Co": 1.38, "Mn": 1.82, "Al": 2.58, "O": -1.44}, "charges_of_unlike_sites_e": {"O1": -1.4, "O2": -1.49}, "mean_basin_volumes_Å3": {"Co": 11.0, "Mn": 7.8, "Al": 3.2, "O": 12.2}}, "structure": {"cell": {"a": 5.731, "c": 8.635}, "sites": [["Co", "4c", 0.2484, 0.2484, 0.375], ["Mn", "4a", 0, 0.2575, 0], ["Al", "4b", 0.5, 0.2561, 0], ["O", "8d", 0.0379, 0.2567, 0.749], ["O", "8d", 0.2587, 0.4819, 0.9788]], "relaxed_in": "r²SCAN+U (U = 2.3 eV on Co and 1.7 eV on Mn)", "starting_structure": "a calculated one from the Open Quantum Materials Database"}, "ground_state": {"method": "r²SCAN+U", "program": "our DFT code", "energy_above_hull_meV_per_atom": 16, "magnetic_order": "ferrimagnetic"}, "run_times": {"this_property": ["Our DFT code, r²SCAN+U single point with Bader charges (28 atoms, 150 k-points, spin-polarised): 54 s on 16 vCPUs (AMD EPYC)."]}}